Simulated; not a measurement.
{"formula": "LiNd2OsO6", "space_group": "P2_1/c", "property": "effective masses", "method": {"name": "r²SCAN without spin–orbit coupling or phonons, as the bare bands' conductivity masses, averaged over each edge's carriers at 300 K", "program": "Our DFT code and BoltzTraP2 26.3.1", "known_error": "We have no test on magnets or on bands as narrow as its electrons', whose masses depend strongly on the functional, and whose real carriers often hop as small polarons."}, "notes": ["A carrier's mass is the harmonic mean over directions.", "The distance to the next band is the least at one k-point, among the states within 0.1 eV of the edge.", "The masses are averaged over magnetic domains.", "Spin–orbit coupling on its heavy atoms can change the masses markedly.", "Real 4f levels, which are left out, can lie within the gap, and then take the place of a band edge.", "The moments are held in their order, which a real crystal may have lost at 300 K. Another order, even of nearly the same energy, can halve or double a heavy mass.", "The remaining notes are on the crystal's structure and ground state.", "Nd is calculated as trivalent, with its 4f electrons held in the core, so their moment and levels are left out. Its PAW file is pslibrary's, regenerated with an added f projector that was set by agreement with VASP.", "With spin–orbit coupling a gap in r²SCAN is usually too narrow, so it needn't be nearer the real one than the gap without.", "The ground state's values with spin–orbit coupling are our DFT code's without it, plus the changes that VASP finds in r²SCAN, since our DFT code can't add it with our PAW files that hold 4f electrons in the core.", "The magnetic orders were compared without spin–orbit coupling, which is strong on Os, and can change which is lowest.", "r²SCAN can choose the wrong magnetic order, or give one to a crystal that really has none."], "caution": "Some of these results are doubtful; see the notes after them.", "structure": {"cell": {"a": 5.438, "b": 5.763, "c": 9.421, "beta": 124.72}, "sites": [["Li", "2a", 0, 0, 0], ["Nd", "4e", 0.2328, 0.0677, 0.7489], ["Os", "2d", 0.5, 0, 0.5], ["O", "4e", 0.1597, 0.1878, 0.4535], ["O", "4e", 0.2656, 0.7131, 0.4488], ["O", "4e", 0.3502, 0.0285, 0.2559]], "relaxed_in": "r²SCAN", "starting_structure": "a calculated one from the Materials Project"}, "values": {"electron_mass_mₑ": 3.4, "electron_masses_by_direction_mₑ": {"at 20° from [101]": 2.2, "along b": 4.0, "at 15° from [10−1]": 5.2}, "electron_density_of_states_mass_mₑ": 3.7, "effective_density_of_conduction_states_at_300_K_per_cm3": 1.8e+20, "distance_to_the_next_conduction_band_of_its_spin_eV": 0.09, "hole_mass_mₑ": 3.0, "hole_masses_by_direction_mₑ": {"at 8° from the normal to the ab plane": 2.1, "along b": 3.3, "at 8° from a": 4.1}, "hole_density_of_states_mass_mₑ": 3.3, "effective_density_of_valence_states_at_300_K_per_cm3": 1.5e+20, "distance_to_the_next_valence_band_of_its_spin_eV": 0.1}, "ground_state": {"method": "r²SCAN", "program": "our DFT code", "energy_above_hull_meV_per_atom": 0, "magnetic_order_without_4f_moments": "antiferromagnetic"}, "notes_on_the_results": {"notes": ["The gap of these bands, 1.21 eV, is well under HSE06's, 2.42, so their edges may be other states than the real ones, or have other shapes.", "The magnetic cell is twice as large as the crystal's primitive cell. That folds the bands, so the next band can be the same one, brought from another wavevector.", "The remaining notes are on the crystal's structure and ground state.", "The ground state's band edges weren't searched for again with spin–orbit coupling, so its gap with that may be too wide.", "Without a U, the gap in r²SCAN of a compound with moments on an open d shell can be several times too narrow."]}, "run_times": {"this_property": ["Our DFT code, r²SCAN single point with band energies, 4 runs (40 atoms, 96 k-points, spin-polarised): from 70 s (bands at 62 k-points) to 3.4 min (bands at 320 k-points) on 16 vCPUs (AMD EPYC), summing to 11 min.", "BoltzTraP2, band interpolation and Boltzmann transport (40 atoms, 24 bands, 314 irreducible k-points): 9 s on 4 vCPUs (AMD EPYC).", "Together these used 2.8 vCPU-hours."]}}